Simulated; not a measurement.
{"formula": "YAgAuZn", "space_group": "F-43m", "property": "optical response and colour of a metal", "method": {"name": "r²SCAN", "program": "dft", "known_error": "In our tests on 21 metals, its reflectance near 633 nm missed the measured one by 4 percentage points in the median, but by 19 to 28 in copper, TiN and AuAl₂, and in an earlier test by 38 in VN."}, "notes": ["The spectrum is that of independent particles, without local fields or spin–orbit coupling. The free electrons' damping isn't calculated, but taken as 0.1 eV. The transitions between bands are smeared by 0.1 eV, and their lifetimes, which would smooth peaks and dips, are left out.", "A reflectance is a flat surface's at normal incidence, and the colour is that of its mirror reflection in daylight. They and ε are means over polarisations. The film is free-standing and has that mean ε, and the sunlight is AM1.5G. The sphere is far smaller than the wavelength, and a value for a range is a mean over photon energy. The dip is the lowest clear local minimum from 390 to 750 nm, and its place is only rough.", "r²SCAN puts the filled d bands of Ag and Au too high, so any transitions from them begin too low, in a true metal by some tenths of an eV.", "The lowest plasmon is taken as the first energy at which ε₁ rises through zero with an ε₂ under 2, or under 5 if that zero is sharp. The strongest peak of energy loss can lie far higher. Over 8 eV ε₁ often grazes zero, so the plasmon can be many eV wide, and another zero could have counted. Its energy hasn't been tested against measurement."], "structure": {"cell": {"a": 6.775}, "sites": [["Y", "4a", 0, 0, 0], ["Ag", "4b", 0.5, 0.5, 0.5], ["Au", "4c", 0.25, 0.25, 0.25], ["Zn", "4d", 0.75, 0.75, 0.75]], "relaxed_in": "r²SCAN", "starting_structure": "a calculated one from the Open Quantum Materials Database"}, "values": {"unscreened_plasma_energy_of_free_electrons_eV": 5.69, "lowest_plasmon_eV": 11.74, "interband_onset_eV": null, "reflectance_percent": {"450 nm": 31, "550 nm": 65, "633 nm": 76, "650 nm": 77}, "permittivity_at_633_nm": {"ε1": -12, "ε2": 7.3}, "dip_in_reflectance": {"wavelength_nm": 440, "reflectance_percent": 30}, "interband_ε2": {"0.5 eV": 78, "0.75 eV": 54, "1 eV": 32, "1.25 eV": 20, "1.5 eV": 14, "2 eV": 6.4, "3 eV": 7.1, "5 eV": 6.2}, "plasmonic_quality_−ε1/ε2_at_633_nm": 1.6, "colour_CIELAB": {"L*": 84, "a*": -1, "b*": 32, "C*": 32}, "sunlight_absorbed_by_an_opaque_piece_percent": 30, "daylight_through_a_10_nm_film_percent": 51, "absorption_of_a_small_sphere_in_water_um2_per_um3": {"400 to 700 nm": 32, "700 to 1350 nm": 3.7}, "mean_interband_ε2_from_800_to_2500_nm": 37}, "ground_state": {"method": "r²SCAN", "program": "dft", "energy_above_hull_meV_per_atom": 129, "magnetic_order": "none"}, "notes_on_the_results": {"notes": ["The mean ε₁ first rises through zero at 2.74 eV, but with an ε₂ of 5.1 that is too damped to count as a plasmon. The lowest zero that is sharp, or has little loss, is the plasmon at 11.74 eV.", "Up to 8 eV, the mean ε₂ of the transitions between bands has local peaks of 9.1 at 3.3 eV, 9.6 at 4.1 eV and 7.6 at 5.4 eV. It is already over 1 at 0.3 eV, the lowest energy that is looked at, so no onset is given. A clear window, in which it stays under 1 just above the plasmon, is looked for only where the plasmon lies under 5 eV.", "Between 0.5 and 5 eV, a small sphere of it in water absorbs with its most prominent peak at 2.49 eV, where its cross-section for each volume is 57 μm² per μm³ and ε is −3.1 + 4.7i. The sphere's plasmon needs ε₁ near −3.5 and a small ε₂."]}, "run_times": {"this_property": ["r²SCAN single point with independent-particle optics (4 atoms, 9×9×9 k-mesh, 61 bands, k·p interpolation between the k-points): 36 s on 4 vCPUs (Intel Xeon)."]}}